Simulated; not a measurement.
{"formula": "Sr2NiGa7", "space_group": "P-4m2", "property": "Bader charges", "method": {"name": "r²SCAN, with Bader's analysis of the density", "program": "our DFT code", "known_error": "In our tests on over 100 crystals, our DFT code's and VASP's mean charges of an element differed by 0.01 e in the median, and by about 0.3 e at most, in perchlorates, where our DFT code's match a calculation with all the electrons."}, "notes": ["Sites are numbered by element in the order of the structure's list, and are given only where an element's atoms differ by 0.05 e or more.", "A Bader charge is not an oxidation state: in a salt it's usually smaller, and in an alloy it also counts how the atoms share the space.", "Our own script averages the atoms' charges, and gives any maximum of the density on a bond between two like atoms of a non-metal or metalloid to those atoms.", "Electrons between the atoms, as in an electride, count as an atom's unless the density has a maximum there."], "values": {"mean_charges_e": {"Sr": 1.36, "Ni": -0.45, "Ga": -0.32}, "charges_of_unlike_sites_e": {"Ga1": -0.18, "Ga2": -0.21, "Ga3": -0.21, "Ga4": -0.48, "Ga5": -0.35}, "mean_basin_volumes_Å3": {"Sr": 18.8, "Ni": 17.9, "Ga": 20.5}}, "structure": {"cell": {"a": 4.299, "c": 10.766}, "sites": [["Sr", "2g", 0, 0.5, 0.2439], ["Ni", "1a", 0, 0, 0], ["Ga", "1b", 0.5, 0.5, 0], ["Ga", "1c", 0.5, 0.5, 0.5], ["Ga", "1d", 0, 0, 0.5], ["Ga", "2g", 0, 0.5, 0.6389], ["Ga", "2g", 0, 0.5, 0.8791]], "relaxed_in": "r²SCAN", "starting_structure": "a calculated one from the Alexandria database"}, "ground_state": {"method": "r²SCAN", "program": "our DFT code", "energy_above_hull_meV_per_atom": 68, "magnetic_order": "none"}, "run_times": {"this_property": ["Our DFT code, r²SCAN single point with Bader charges (10 atoms, 432 k-points): 42 s on 4 vCPUs (AMD EPYC)."]}}